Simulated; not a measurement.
{"formula": "BaPdPtBi2", "space_group": "P2_1/m", "property": "band gap", "method": {"name": "HSE06, without phonons or spin–orbit coupling", "program": "dft", "known_error": "In our tests HSE06 closed several narrow gaps, of up to 0.3 eV, and an optical one of 0.75 eV. A zero can also be false where the real crystal has a lower symmetry."}, "values": {"band_gap_eV": 0.0, "band_gap_with_spin_orbit_eV": null}, "structure": {"cell": {"a": 4.945, "b": 4.884, "c": 10.772, "beta": 91.39}, "sites": [["Ba", "2e", 0.2386, 0.25, 0.2424], ["Pd", "2e", 0.8066, 0.25, 0.0015], ["Pt", "2e", 0.2512, 0.25, 0.6235], ["Bi", "2e", 0.2878, 0.25, 0.8796], ["Bi", "2e", 0.7474, 0.25, 0.5008]], "relaxed_in": "r²SCAN+rVV10", "starting_structure": "a calculated one from the Open Quantum Materials Database"}, "ground_state": {"method": "r²SCAN+rVV10", "program": "dft", "energy_above_hull_meV_per_atom": 0, "band_gap_eV": 0.0, "band_gap_with_spin_orbit_eV": 0.0, "magnetic_order": "none"}, "notes_on_the_results": {"notes": ["HSE06 with spin–orbit coupling wasn't run, since so plain a metal would have no gap with it either."]}, "run_times": {"this_property": ["HSE06 single point with band energies (10 atoms, 64 k-points, bands at 6 k-points): 29 s on 16 vCPUs (AMD EPYC)."]}}